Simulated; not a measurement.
{"formula": "ThMoB4", "space_group": "Cmmm", "property": "Bader charges", "method": {"name": "r²SCAN, with Bader's analysis of the density", "program": "our DFT code", "known_error": "In our tests on over 100 crystals, our DFT code's and VASP's mean charges of an element differed by 0.01 e in the median, and by about 0.3 e at most, in perchlorates, where our DFT code's match a calculation with all the electrons."}, "notes": ["Sites are numbered by element in the order of the structure's list, and are given only where an element's atoms differ by 0.05 e or more.", "A Bader charge is not an oxidation state: in a salt it's usually smaller, and in an alloy it also counts how the atoms share the space.", "Our own script averages the atoms' charges, and gives any maximum of the density on a bond between two like atoms of a non-metal or metalloid to those atoms.", "Electrons between the atoms, as in an electride, count as an atom's unless the density has a maximum there.", "The values leave out spin–orbit coupling."], "caution": "The crystal's structure or ground state is in some doubt; see the notes after the results.", "values": {"mean_charges_e": {"Th": 1.86, "Mo": 0.66, "B": -0.63}, "charges_of_unlike_sites_e": {"B1": -0.71, "B2": -0.59, "B3": -0.61}, "mean_basin_volumes_Å3": {"Th": 18.5, "Mo": 13.5, "B": 9.1}}, "structure": {"cell": {"a": 7.496, "b": 9.621, "c": 3.79}, "sites": [["Th", "4i", 0, 0.1981, 0], ["Mo", "4g", 0.3291, 0, 0], ["B", "4h", 0.1299, 0, 0.5], ["B", "4j", 0, 0.4103, 0.5], ["B", "8q", 0.2206, 0.3442, 0.5]], "relaxed_in": "r²SCAN", "starting_structure": "a measured one from the Crystallography Open Database"}, "ground_state": {"method": "r²SCAN", "program": "our DFT code", "energy_above_hull_meV_per_atom": 0, "magnetic_order": "ferromagnetic", "kind_of_order_is_decided_in_this_method": false}, "notes_on_the_results": {"notes": ["The remaining notes are on the crystal's structure and ground state.", "The magnetic order is undecided, since the lowest states are too close to rank with confidence. DFT often gives a metal weak moments that the real one lacks, so this one's may not be real."]}, "run_times": {"this_property": ["Our DFT code, r²SCAN single point with Bader charges (12 atoms, 640 k-points, spin-polarised): 25 s on 16 vCPUs (AMD EPYC)."]}}